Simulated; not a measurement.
{"formula": "Zr6C3O2N", "space_group": "C2/m", "property": "Bader charges", "method": {"name": "r²SCAN, with Bader's analysis of the density", "program": "our DFT code", "known_error": "In our tests on over 100 crystals, our DFT code's and VASP's mean charges of an element differed by 0.01 e in the median, and by about 0.3 e at most, in perchlorates, where our DFT code's match a calculation with all the electrons."}, "notes": ["A Bader charge is not an oxidation state: in a salt it's usually smaller, and in an alloy it also counts how the atoms share the space.", "Our own script averages the atoms' charges, and gives any maximum of the density on a bond between two like atoms of a non-metal or metalloid to those atoms.", "Electrons between the atoms, as in an electride, count as an atom's unless the density has a maximum there."], "structure": {"cell": {"a": 5.687, "b": 9.864, "c": 5.727, "beta": 109.37}, "sites": [["Zr", "4i", 0.2634, 0, 0.7599], ["Zr", "8j", 0.2497, 0.1619, 0.2346], ["C", "2a", 0, 0, 0], ["C", "4g", 0, 0.3331, 0], ["O", "4h", 0, 0.1666, 0.5], ["N", "2d", 0, 0.5, 0.5]], "relaxed_in": "r²SCAN", "starting_structure": "a calculated one from the Alexandria database"}, "values": {"mean_charges_e": {"Zr": 1.93, "C": -2.21, "O": -1.51, "N": -1.95}, "mean_basin_volumes_Å3": {"Zr": 11.9, "C": 14.0, "O": 12.3, "N": 13.4}}, "ground_state": {"method": "r²SCAN", "program": "our DFT code", "energy_above_hull_meV_per_atom": 14, "magnetic_order": "none"}, "run_times": {"this_property": ["Our DFT code, r²SCAN single point with Bader charges (12 atoms, 576 k-points): 12 s on 16 vCPUs (AMD EPYC)."]}}